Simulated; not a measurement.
{"series": "Ions by the loss of N2 from Cu(N2)X, in the gas", "what_changes": "the ligand X", "about": "These values are gathered from the members' own records, and the series may have further members that aren't given here. A pair of members is compared in the methods that have both. The methods disagree on it if two put it in opposite orders, each by more than any stated margin, and it's otherwise too close to tell if one is within that margin. Signs are counted likewise. A percentage is null where the mean size is within the margin. Agreement between methods doesn't show that they're right.", "quantities": [{"quantity": "the threshold at 0 K of dissociative ionisation, in eV", "methods_and_checks": ["A threshold is the least energy that an electron has to bring for the parts at rest, with no barrier or resonance calculated, and a negative one means that the step gives out energy. Single points in PySCF, in a triple-zeta basis with diffuse functions (quadruple zeta for CCSD(T)), on ωB97X-D3(BJ) structures, with a shared spin–orbit shift and, unless the value is vertical, zero-point energy. A member may never have been made. Each ion has the lowest form that any start reached. Other isomers weren't searched for, and may lie lower. The check that follows covers only the members that are marked as within it. On 16 measured thresholds of dissociative ionisation (of halomethanes, three hydrides and three carbonyls), ωB97M-V is off by a mean of 0.25 eV (2.1%), which passes the limit of 3% that was set beforehand, as do its trends."], "members": [{"member": "e⁻ + CuCp(N2) → CuCp⁺ + N2 + 2 e⁻ (X = Cp)", "note": "ωB97M-V is 0.42 eV from CCSD(T) for this value, so the main value is unsure.", "ωB97M-V": 8.44, "PBE0-D3(BJ)": 8.61, "r²SCAN-D4": 8.95, "B2GP-PLYP-D3(BJ)": 8.81, "CCSD(T)": 8.86}, {"member": "e⁻ + CuCl(N2) → CuCl⁺ + N2 + 2 e⁻ (X = Cl)", "note": "ωB97M-V is 0.35 eV from CCSD(T) for this value, so the main value is unsure.", "ωB97M-V": 10.99, "PBE0-D3(BJ)": 11.05, "r²SCAN-D4": 11.28, "B2GP-PLYP-D3(BJ)": 11.29, "CCSD(T)": 11.34}, {"member": "e⁻ + Cu(acac)(N2) → Cu(acac)⁺ + N2 + 2 e⁻ (X = acac, acetylacetonato)", "note": "The double hybrid lies 0.83 eV outside the other functionals' range for this value. Either side may be wrong, as where one determinant describes a species badly.", "ωB97M-V": 8.38, "PBE0-D3(BJ)": 8.31, "r²SCAN-D4": 8.42, "B2GP-PLYP-D3(BJ)": 9.25}, {"member": "e⁻ + Cu(nacnac)(N2) → Cu(nacnac)⁺ + N2 + 2 e⁻ (X = nacnac, N,N'-dimethyl-2,4-pentanediiminato)", "note": "In the reference determinant of B2GP-PLYP-D3(BJ), Cu(nacnac)⁺ is a mixture of spins (⟨S²⟩ is 0.91, against 0.75 for a pure doublet), which makes B2GP-PLYP-D3(BJ) less sure.", "ωB97M-V": 7.1, "PBE0-D3(BJ)": 7.25, "r²SCAN-D4": 7.58, "B2GP-PLYP-D3(BJ)": 7.5}], "agreement": {"margin": 0.05, "all methods": {"on_each_member's_sign": {"agree": 4, "disagree": 0}, "on_each_pair's_order": {"agree": 5, "disagree": 1}}, "PBE0-D3(BJ) against ωB97M-V": {"on_each_member's_sign": {"agree": 4, "disagree": 0}, "on_each_pair's_order": {"agree": 6, "disagree": 0}, "mean_difference": 0.0775, "mean_absolute_difference_as_percent_of_the_mean_size": 1.3, "mean_absolute_difference_in_changes_between_members_as_percent_of_their_mean_size": 6.9}, "r²SCAN-D4 against ωB97M-V": {"on_each_member's_sign": {"agree": 4, "disagree": 0}, "on_each_pair's_order": {"agree": 6, "disagree": 0}, "mean_difference": 0.33, "mean_absolute_difference_as_percent_of_the_mean_size": 3.8, "mean_absolute_difference_in_changes_between_members_as_percent_of_their_mean_size": 13.6}, "B2GP-PLYP-D3(BJ) against ωB97M-V": {"on_each_member's_sign": {"agree": 4, "disagree": 0}, "on_each_pair's_order": {"agree": 5, "disagree": 1}, "mean_difference": 0.485, "mean_absolute_difference_as_percent_of_the_mean_size": 5.6, "mean_absolute_difference_in_changes_between_members_as_percent_of_their_mean_size": 14.8}, "CCSD(T) against ωB97M-V": {"on_each_member's_sign": {"agree": 2, "disagree": 0}, "on_each_pair's_order": {"agree": 1, "disagree": 0}, "mean_difference": 0.385, "mean_absolute_difference_as_percent_of_the_mean_size": 4.0, "mean_absolute_difference_in_changes_between_members_as_percent_of_their_mean_size": 2.7}}}, {"quantity": "the threshold at 0 K of dissociative attachment, with the electron on what remains, in eV", "methods_and_checks": ["A threshold is the least energy that an electron has to bring for the parts at rest, with no barrier or resonance calculated, and a negative one means that the step gives out energy. Single points in PySCF, in a triple-zeta basis with diffuse functions (quadruple zeta for CCSD(T)), on ωB97X-D3(BJ) structures, with a shared spin–orbit shift and, unless the value is vertical, zero-point energy. A member may never have been made. Each ion has the lowest form that any start reached. Other isomers weren't searched for, and may lie lower. Thresholds of attachment aren't checked against measurements."], "members": [{"member": "e⁻ + CuCp(N2) → CuCp⁻ + N2 (X = Cp)", "note": "CuCp⁻ keeps 1 imaginary mode, of up to 67i cm⁻¹, which pushing the atoms that way didn't remove.", "ωB97M-V": 0.21, "PBE0-D3(BJ)": 0.3, "r²SCAN-D4": 0.54, "B2GP-PLYP-D3(BJ)": 0.42, "CCSD(T)": 0.47}, {"member": "e⁻ + CuCl(N2) → CuCl⁻ + N2 (X = Cl)", "ωB97M-V": -0.33, "PBE0-D3(BJ)": -0.29, "r²SCAN-D4": -0.11, "B2GP-PLYP-D3(BJ)": -0.16, "CCSD(T)": -0.12}, {"member": "e⁻ + Cu(acac)(N2) → Cu(acac)⁻ + N2 (X = acac, acetylacetonato)", "ωB97M-V": 0.35, "PBE0-D3(BJ)": 0.42, "r²SCAN-D4": 0.64, "B2GP-PLYP-D3(BJ)": 0.57}], "agreement": {"margin": 0.05, "all methods": {"on_each_member's_sign": {"agree": 3, "disagree": 0}, "on_each_pair's_order": {"agree": 3, "disagree": 0}}, "PBE0-D3(BJ) against ωB97M-V": {"on_each_member's_sign": {"agree": 3, "disagree": 0}, "on_each_pair's_order": {"agree": 3, "disagree": 0}, "mean_difference": 0.0667, "mean_absolute_difference_as_percent_of_the_mean_size": 22.5, "mean_absolute_difference_in_changes_between_members_as_percent_of_their_mean_size": 7.4}, "r²SCAN-D4 against ωB97M-V": {"on_each_member's_sign": {"agree": 3, "disagree": 0}, "on_each_pair's_order": {"agree": 3, "disagree": 0}, "mean_difference": 0.28, "mean_absolute_difference_as_percent_of_the_mean_size": 94.4, "mean_absolute_difference_in_changes_between_members_as_percent_of_their_mean_size": 16.2}, "B2GP-PLYP-D3(BJ) against ωB97M-V": {"on_each_member's_sign": {"agree": 3, "disagree": 0}, "on_each_pair's_order": {"agree": 3, "disagree": 0}, "mean_difference": 0.2, "mean_absolute_difference_as_percent_of_the_mean_size": 67.4, "mean_absolute_difference_in_changes_between_members_as_percent_of_their_mean_size": 7.4}, "CCSD(T) against ωB97M-V": {"on_each_member's_sign": {"agree": 2, "disagree": 0}, "on_each_pair's_order": {"agree": 1, "disagree": 0}, "mean_difference": 0.235, "mean_absolute_difference_as_percent_of_the_mean_size": 87.0, "mean_absolute_difference_in_changes_between_members_as_percent_of_their_mean_size": 9.3}}}]}